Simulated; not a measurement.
{"formula": "Nb3Si2", "space_group": "P4/mbm", "property": "surface energy and work function", "of": {"face": "(1 1 0)", "terminations": ["Si, with Nb at 0.43 Å beneath it as cut", "Nb2Si2, with Si at 1.21 Å beneath it as cut"]}, "method": {"name": "r²SCAN on a slab", "program": "dft", "known_error": "In our r²SCAN tests, work functions were 0.2 eV too low on average and up to 0.7 (37 faces of 16 crystals), and five elements' mean surface energies within 21% of measurement; compounds' are untested."}, "notes": ["The surface stress is rough: in our test on one face of a metal, it went from 0.8 to 1.9 N/m with the mesh and the thickness.", "The cut breaks 30.0 Nb–Si (2.65 to 2.68 Å), 27.0 Nb–Nb (3.05 to 3.53 Å) and 3.0 Si–Si (2.42 Å) bonds per nm², for the two new faces together.", "The slab's two sides differ, so its energy and stress are their means, and any pair of numbers is in the order of the terminations.", "The slab is bare and stoichiometric. A learned potential (PET-OMat) chose its cut and starting positions, from which r²SCAN relaxed it, with its middle held. A reconstruction may have been missed, and no other thickness was tried."], "values": {"mean_surface_energy_J_per_m2": 2.46, "work_function_eV": [4.52, 4.42], "mean_tensile_surface_stress_averaged_over_directions_N_per_m": 2.0, "outer_atoms_move_out_from_slab_middle_A": [{"Si": -0.05}, {"Nb": -0.32, "Si": 0.11}]}, "structure": {"cell": {"a": 6.732, "c": 3.503}, "sites": [["Nb", "2a", 0, 0, 0], ["Nb", "4h", 0.1718, 0.6718, 0.5], ["Si", "4g", 0.3729, 0.8729, 0]], "relaxed_in": "r²SCAN", "starting_structure": "a calculated one from the Materials Project", "slab": {"atoms": 30, "thickness_A": 14.3, "surface_cell": {"a": 3.5, "b": 9.52, "gamma": 90.0}}}, "ground_state": {"method": "r²SCAN", "program": "dft", "energy_above_hull_meV_per_atom": 16, "magnetic_order": "none"}, "notes_on_the_results": {"notes": ["Another cut of this face gives 2.42 J/m², as the mean of its two sides.", "Another cut of this face gives 2.53 J/m²."]}, "run_times": {"this_property": ["The learned potential PET-OMat, screening and relaxations of candidate slabs, 4 runs (at most 112 atoms): from 28 s (1 face) to 2.8 min (11 faces) on 16 vCPUs, summing to 4.8 min.", "r²SCAN relaxation in a fixed cell, 6 runs (cell with vacuum): from 90 s (20 atoms, 66 k-points, 5 steps) to 5.8 min (60 atoms, 24 k-points, 5 steps) on 16 vCPUs, summing to 16 min.", "r²SCAN single point, 11 runs: from 8 s (10 atoms, 1,440 k-points) to 2.0 min (60 atoms, 48 k-points, cell with vacuum) on 16 vCPUs, summing to 7.7 min.", "Together these used 7.5 vCPU-hours.", "These runs were for 6 cuts of its faces together."]}}